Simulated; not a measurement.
{"formula": "Ca2NiIr4P3", "space_group": "P-4m2", "property": "magnetic ground state among collinear orders", "method": {"name": "r²SCAN", "program": "dft", "known_error": "On metals of V to Ni other than oxides and halides in our tests, it told rightly whether a magnet has a net moment or is an antiferromagnet in 82 of 96, made strong magnets' net moments 14% too large on average, and gave moments to 13 of 22 that have no magnetic order. Its competing phases and elements may have used any of our builds. Put on one zero, their energies agreed within 0.13 meV per atom in nine of ten, but about one magnetic run in fifty ended in another state."}, "notes": ["The moments are spins alone, and a site's is that within a sphere whose radius is about 0.4 of its atom's shortest bond.", "A label such as Ir3 counts that element's sites, in the structure's order.", "The values with spin–orbit coupling rest on a further run, with no atom moved and the spins started along c. All the others leave it out.", "Plain r²SCAN's moments in the antiferromagnetic metals that we tested were about right where the measured ones are large, but 1 to 2 μB too high where those are about 2 μB or less. Plain r²SCAN also gives moments, small or large, to many metals that have no magnetic order."], "caution": "Some of these results are doubtful; see the notes after them.", "structure": {"cell": {"a": 4.066, "c": 9.645}, "sites": [["Ca", "2g", 0, 0.5, 0.2419], ["Ni", "1a", 0, 0, 0], ["Ir", "1c", 0.5, 0.5, 0.5], ["Ir", "1d", 0, 0, 0.5], ["Ir", "2g", 0, 0.5, 0.8707], ["P", "1b", 0.5, 0.5, 0], ["P", "2g", 0, 0.5, 0.6371]], "relaxed_in": "r²SCAN", "starting_structure": "a calculated one from the Alexandria database"}, "values": {"magnetic_order": "antiferromagnetic", "kind_of_order_is_decided_in_this_method": true, "net_moment_μB_per_formula_unit": 0.0, "site_moments_μB": {"Ni": [0.61, -0.61], "Ir3": [0.11, -0.11]}, "with_spin_orbit": {"sizes_of_spin_moments_μB": {"Ni": 0.55}}, "without_it_on_the_same_k_points": {"sizes_of_spin_moments_μB": {"Ni": 0.6}}, "list_of_orders": [{"order": "the ground state's order (spins opposed in none of the Ni–Ni pairs at 4.06 Å, none at 5.75 Å and all at 9.65 Å)", "energy_meV_per_magnetic_atom": -3.9}, {"order": "parallel spins", "energy_meV_per_magnetic_atom": 0}, {"order": "spins opposed in half of the Ni–Ni pairs at 4.06 Å, all at 5.75 Å and all at 9.65 Å (0.3 μB on Ni)", "energy_meV_per_magnetic_atom": 14.3}, {"order": "spins opposed in half of the Ni–Ni pairs at 4.06 Å, all at 5.75 Å and none at 9.65 Å (0.3 μB on Ni)", "energy_meV_per_magnetic_atom": 23}]}, "ground_state": {"method": "r²SCAN", "program": "dft", "energy_above_hull_meV_per_atom": 46}, "notes_on_the_results": {"notes": ["By their coarse meshes of k-points, the list's energies can be several meV off.", "Spins are parallel out to 9.09 Å, and opposed in all of the Ni–Ni pairs at 9.64 Å and in all at 10.47 Å. The spins form alternating (001) layers, 9.6 Å apart.", "This is the lowest state found from eight collinear starts. The list's distances and energies, per Ni, are from rougher runs with fewer k-points, on the structure relaxed from parallel spins. With the two compared states relaxed and with the full k-points, this state lies 4.5 meV per Ni below parallel spins. The list leaves out further states, from +26 up."]}}